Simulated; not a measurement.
{"formula": "NiSb3", "space_group": "Im-3", "property": "electron–phonon coupling and superconductivity", "method": {"name": "Harmonic phonons and their coupling to the electrons by linear response in r²SCAN, without spin–orbit coupling, and then the isotropic Eliashberg equations, with an assumed μ* of 0.13, the conventional value (arXiv:cond-mat/9604124), which we take at the phonons' root mean square energy", "program": "dft", "known_error": "In our tests on 39 superconductors it gave 0.3 to 5.5 times the measured transition temperature, and typically 1.3 times, on 20 its λ was typically 1.5 times the value inferred from experiment, and a few metals that hardly superconduct, or don't, got transitions of up to 12 K."}, "notes": ["The mesh of phonons stands for a supercell 16 Å wide. The electrons' smearing of 0.4 eV, with which the phonons were calculated, can hide a weak charge-density wave. For the sums over the Fermi surface, the phonons and their coupling were interpolated onto a much denser mesh.", "In our test, V and two compounds of Ni got three to five times their measured transitions, and other crystals that are rich in V, Cr or Ni may too.", "Our own script gets the gap at 0 K, which is Δ and not 2Δ, from the isotropic transition by Mitrović's fit, the coherence length from that gap, and the penetration depth from λ and the plasma energy, as means over directions for a crystal without defects."], "caution": "Some of these results are doubtful; see the notes after them.", "values": {"electron_phonon_coupling_lambda": 0.42, "lambda_by_the_element_that_moves": {"Ni": 0.06, "Sb": 0.37}, "three_lowest_branches_share_of_lambda_percent": 12, "most_strongly_coupled_share_of_the_zone_that_gives_half_of_lambda_percent": 49, "superconducting_temperature_K": 0.34, "superconducting_temperature_at_other_mu_star_K": {"0.10": 0.73, "0.16": 0.13}, "superconducting_temperature_anisotropic_K": 0.42, "superconducting_temperature_by_mcmillans_formula_K": 0.4, "superconducting_temperature_by_allen_and_dynes_formula_K": 0.4, "superconducting_gap_meV": 0.052, "london_penetration_depth_nm": 61, "coherence_length_nm": 1400, "sommerfeld_coefficient_with_phonon_enhancement_mJ_per_K2_per_mol_of_formula_units": 7.9, "states_of_both_spins_at_fermi_level_per_eV_per_atom": 0.59, "plasma_energy_eV": 3.9, "root_mean_square_fermi_speed_1e6_m_per_s": 0.49, "coupling_weighted_logarithmic_mean_phonon_energy_meV": 12, "coupling_weighted_root_mean_square_phonon_energy_meV": 15, "lambda_times_mean_square_phonon_energy_meV2": 91, "phonon_energy_below_which_half_of_lambda_lies_meV": 13, "highest_phonon_energy_meV": 27}, "structure": {"cell": {"a": 9.187}, "sites": [["Ni", "8c", 0.25, 0.25, 0.25], ["Sb", "24g", 0, 0.1585, 0.3373]], "relaxed_in": "r²SCAN", "starting_structure": "a calculated one from the Materials Project"}, "ground_state": {"method": "r²SCAN", "program": "dft", "energy_above_hull_meV_per_atom": 15, "magnetic_order": "none"}, "notes_on_the_results": {"notes": ["The anisotropic transition temperature is from equations that let the gap vary over the Fermi surface, and follow the density of states away from the Fermi level. At a quarter of that temperature, the middle 90% of the states at the Fermi level have gaps of 0.038 to 0.080 meV, a spread of 69% of their mean. With a transition under 1 K, that spread is unsure, and isn't among the values.", "With an eighth of the points on the mesh for the Fermi surface, λ comes out 2% lower, and the transition within 0.1 K. The full mesh's density of states is within 3% of the converged one. The phonons' own mesh wasn't refined."]}, "run_times": {"this_property": ["r²SCAN single point, 2 runs (16 atoms): 8 s (3×3×3 k-mesh) and 32 s (256 k-points) on 4 vCPUs (Intel Xeon).", "r²SCAN relaxation (16 atoms, 5×5×5 k-mesh, 2 steps): 14 s on 4 vCPUs (Intel Xeon 6975P-C).", "r²SCAN DFPT electron–phonon coupling with its ground state, Boltzmann resistivity and Eliashberg equations (16 atoms, 4×4×4 k-mesh, 2×2×2 q-mesh, 10×10×10 fine k- and q-mesh): 15 min on 60 vCPUs (Intel Xeon).", "Together these used 15 vCPU-hours."]}}